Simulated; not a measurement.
{"formula": "BaCoNiGe2", "space_group": "I-4m2", "property": "magnetic ground state among collinear orders", "method": {"name": "r²SCAN", "program": "dft", "known_error": "On metals of V to Ni other than oxides and halides in our tests, it told rightly whether a magnet has a net moment or is an antiferromagnet in 82 of 96, made strong magnets' net moments 14% too large on average, and gave moments to 13 of 22 that have no magnetic order. Its competing phases and elements may have used any of our builds. Put on one zero, their energies agreed within 0.13 meV per atom in nine of ten, but about one magnetic run in fifty ended in another state."}, "notes": ["The moments are spins alone, and a site's is that within a sphere whose radius is about 0.4 of its atom's shortest bond.", "r²SCAN puts the magnetic metals Cr, Fe and Co too low in energy beside many of their compounds, so one that has been made can seem unstable, most of all where that element is among its competing phases.", "Plain r²SCAN's moments in the antiferromagnetic metals that we tested were about right where the measured ones are large, but 1 to 2 μB too high where those are about 2 μB or less. Plain r²SCAN also gives moments, small or large, to many metals that have no magnetic order."], "caution": "Some of these results are doubtful; see the notes after them.", "values": {"magnetic_order": "antiferromagnetic", "kind_of_order_is_decided_in_this_method": true, "net_moment_μB_per_formula_unit": 0.0, "site_moments_μB": {"Co": [1.42, -1.42]}, "list_of_orders": [{"order": "the ground state's order (spins opposed in all of the Co–Co pairs at 4.13 Å and half at 6.59 Å)", "energy_meV_per_magnetic_atom": -38}, {"order": "spins opposed in none of the Co–Co pairs at 4.13 Å and all at 6.59 Å", "energy_meV_per_magnetic_atom": -10.1}, {"order": "parallel spins", "energy_meV_per_magnetic_atom": 0}, {"order": "spins opposed in half of the Co–Co pairs at 4.13 Å and half at 6.59 Å (1.1 μB on Co)", "energy_meV_per_magnetic_atom": 111}]}, "structure": {"cell": {"a": 4.138, "c": 11.841}, "sites": [["Ba", "2a", 0, 0, 0], ["Co", "2c", 0, 0.5, 0.25], ["Ni", "2d", 0, 0.5, 0.75], ["Ge", "4e", 0, 0, 0.3419]], "relaxed_in": "r²SCAN", "starting_structure": "a calculated one from the Alexandria database"}, "ground_state": {"method": "r²SCAN", "program": "dft", "energy_above_hull_meV_per_atom": 30}, "notes_on_the_results": {"notes": ["By their coarse meshes of k-points, the list's energies can be several meV off.", "Spins are opposed in all of the Co–Co pairs at 4.14 Å and in none at 5.85 Å. The spins form alternating (110) layers, 2.9 Å apart.", "This is the lowest state found from five collinear starts. The list's distances and energies, per Co, are from rougher runs with fewer k-points, on the structure relaxed from parallel spins. With the two compared states relaxed and with the full k-points, this state lies 43 meV per Co below parallel spins. The list leaves out the state without moments, which lies at +183."]}}